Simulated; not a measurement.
{"material": "amorphous SiO₂/largely crystalline HfO₂ with an oxide layer of 50% In and 50% Nd", "family": "dipole layers between amorphous silica and largely crystalline hafnia", "design": {"dopant": "Nd", "codopant": "In", "share": 50}, "added_cations_1e14_per_cm2": {"In": 3.63, "Nd": 3.63}, "method": "Learned potentials made this structure. NEP89 quenched the two films, and PET-MAD relaxed them, and then, with every mass set to 25 u, melted the middle of the stack at 5000 K, held it at 3200 K for 4.5 ps, cooled it to 1400 K in 9 ps and then to 100 K, and relaxed it. r²SCAN in our DFT code at 500 eV (PAW, Γ point, dipole correction) then relaxed it for up to 12 steps, towards 0.12 eV/Å. Atoms tagged 0 stayed where the potentials put them, and those tagged 2 moved as one body. The undoped stacks' and crystalline oxides' values were calculated beforehand in our DFT code, with the same PAW files. A threshold shift is the vacuum step of a blank, which is the same stack with a layer of HfO₂, less this stack's. The learned potential is poor for open 4f shells, so it melted La in place of Nd, and only the DFT relaxation tells the two apart. There Nd is trivalent, with its 4f electrons held in the core, so their levels are left out of the gap.", "check_against_measurements": "This method missed its check: for six elements, differences between mean shifts were 0.32 V off, where 0.25 was allowed and predicting no change gives 0.44. That supports a large change's direction, and not its size. The other quantities are unchecked. No measured shift was compared for In. No measured shift was compared for Nd.", "limits": "There is no silicon channel, gate metal or fixed charge, and the layer was put at the interface by hand. The potentials have no explicit long-range electrostatics. PET-MAD's energies favour large dipoles more than r²SCAN's do, so it probably exaggerates differences between layers. The slab's free faces can set its gap. The melt's height is fixed by an assumed volume for each oxide, which the added thickness mostly repeats.", "note": "This is one small glass. Its step scatters from glass to glass by 0.6 to 1.2 V, depending on the layer, so only the mean of many is a prediction. A state's shares are as our DFT code divides it among the atoms, and another division would give other shares.", "caution": "Some of these results are doubtful; see the notes after them.", "zero_of_the_shifts": "The blank only adds HfO₂ to HfO₂, which should shift nothing, yet its vacuum step lies 0.26 ± 0.05 V from that of the stack with no layer, for an unknown cause. So the zero of these shifts is unsure by about that much, and those from the blank were mostly more negative than the measured ones.", "threshold_shift_of_all_cells_V": {"mean": -0.443, "standard_error": 0.072, "cells": 127, "mean_from_the_stack_with_no_layer": -0.181}, "r2SCAN": {"vacuum_step_hafnia_less_silica_eV": -1.681, "slab_gap_eV": 2.591, "highest_filled_state_shares": {"O": 0.93, "Si": 0.07, "Hf": 0.0, "Nd": 0.0, "In": 0.0}, "lowest_empty_state_shares": {"O": 0.55, "Si": 0.04, "Hf": 0.05, "Nd": 0.02, "In": 0.34}, "threshold_shift_V": 0.907, "largest_force_left_eV_per_angstrom": 0.307, "dopants": {"In": {"effective_coordination_number": 4.76, "oxygen_bond_angstrom": 2.118, "share_of_its_oxygens_on_Si": 0.31, "share_of_its_oxygens_on_Hf": 0.56}, "Nd": {"effective_coordination_number": 5.37, "oxygen_bond_angstrom": 2.367, "share_of_its_oxygens_on_Si": 0.59, "share_of_its_oxygens_on_Hf": 0.35}}, "Si_O_Si_bridges": 42, "oxygens_on_one_Si": 13, "O_O_bonds": 0}, "structure_from_the_learned_potentials": {"cell_angstrom": [10.5, 10.5, 29.0], "elements": "O O O O O O Si O O O O Si O Si O O O O O O Si Si O O O Si O O Si Si O O Si O O O Si Si O O O Si O Si O Si O O O O O Si Si Si O O Si Si O Si O Si O Si O O O Si O O O Si O O O Hf O O O Hf Hf Hf O O O Hf Hf O O O O O O O O O O O Hf O O Hf O Hf O Hf O O Hf Hf O O Hf O O Hf Hf Hf O O O O O Hf Hf Hf O O O O O O Hf O O O Hf Hf O O Hf Hf O O O Nd O In O In Nd O O O O Nd O In O O O In Nd O", "tags": "10001101011011010100010001101011110100110100101110011000110110110010001012112222121121221212222111111221211221212112211222212111121221121112221211111111111111111111", "positions_angstrom": [[6.355, 9.491, 16.645], [0.661, 9.747, 8.175], [6.392, 0.08, 5.91], [7.056, 6.276, 7.8], [6.806, 0.259, 10.552], [6.754, 4.538, 9.885], [3.548, 4.322, 8.421], [2.327, 3.29, 14.551], [1.014, 5.761, 5.552], [2.764, 8.033, 8.072], [5.1, 0.933, 14.061], [2.032, 4.522, 5.851], [4.15, 7.912, 16.878], [6.454, 9.304, 9.901], [0.21, 8.219, 6.057], [8.622, 1.959, 9.434], [8.786, 9.761, 6.899], [3.66, 5.422, 9.586], [6.623, 9.384, 8.324], [3.448, 2.837, 9.069], [7.683, 5.137, 8.73], [3.656, 0.23, 13.78], [4.848, 4.446, 7.452], [6.923, 8.059, 5.974], [3.56, 4.6, 5.199], [10.362, 6.229, 9.538], [5.255, 5.1, 11.765], [0.083, 6.417, 7.963], [2.217, 9.289, 8.752], [8.781, 2.547, 7.924], [4.942, 8.963, 10.353], [2.742, 4.757, 11.955], [3.658, 8.709, 11.276], [0.307, 1.853, 14.606], [0.452, 0.403, 5.796], [0.867, 3.049, 12.225], [10.4, 6.648, 6.353], [6.131, 1.59, 6.477], [0.688, 5.059, 10.314], [7.372, 8.052, 10.399], [1.228, 3.154, 5.402], [1.101, 4.634, 11.852], [7.602, 1.926, 7.036], [0.953, 1.858, 6.363], [10.095, 7.451, 10.625], [5.069, 4.354, 5.845], [8.766, 5.912, 9.679], [3.912, 9.524, 12.673], [8.927, 0.791, 11.83], [2.431, 1.623, 6.972], [10.278, 2.245, 7.417], [1.507, 2.323, 13.55], [7.886, 1.497, 10.833], [3.51, 1.493, 8.164], [5.62, 2.829, 5.525], [5.017, 1.381, 7.63], [5.732, 8.015, 16.524], [6.764, 4.39, 11.676], [8.871, 6.285, 5.867], [3.883, 5.609, 11.153], [2.224, 9.055, 10.531], [7.275, 6.494, 6.208], [3.614, 7.13, 11.686], [8.414, 7.099, 11.238], [2.263, 4.556, 7.463], [8.531, 4.134, 7.792], [7.166, 2.772, 11.51], [10.399, 9.663, 6.729], [6.222, 5.468, 5.453], [3.064, 0.186, 8.974], [8.652, 8.06, 12.554], [7.186, 9.444, 6.789], [6.204, 6.92, 17.727], [4.076, 10.255, 23.789], [0.295, 9.056, 19.666], [9.301, 7.633, 19.698], [9.312, 2.609, 21.787], [7.572, 7.815, 23.743], [7.578, 10.258, 23.792], [5.824, 3.856, 23.371], [5.864, 2.768, 19.516], [7.575, 1.198, 22.266], [1.591, 1.882, 17.832], [4.025, 1.926, 20.034], [4.074, 2.562, 23.738], [2.367, 8.836, 16.415], [4.078, 6.442, 22.266], [9.325, 0.078, 21.978], [0.416, 3.869, 19.769], [4.073, 5.006, 23.797], [9.452, 6.35, 18.15], [2.318, 2.602, 21.786], [0.579, 5.002, 23.801], [9.32, 7.856, 21.786], [5.827, 0.079, 21.974], [5.957, 7.51, 14.978], [0.357, 9.459, 13.616], [1.696, 7.484, 15.184], [2.205, 2.73, 19.635], [2.441, 9.603, 18.423], [0.619, 1.35, 20.153], [5.828, 9.108, 23.364], [5.821, 2.606, 21.783], [4.09, 5.772, 17.937], [7.574, 5.007, 23.801], [9.262, 2.587, 19.524], [0.532, 9.836, 16.596], [0.569, 2.56, 23.742], [9.322, 3.857, 23.376], [6.049, 7.898, 19.658], [5.827, 5.327, 21.982], [7.745, 3.85, 19.28], [7.575, 6.446, 22.271], [4.106, 7.06, 19.852], [7.966, 8.882, 19.021], [2.329, 9.104, 23.364], [0.579, 6.44, 22.269], [7.072, 0.097, 18.269], [2.646, 4.433, 18.621], [2.334, 7.851, 21.779], [7.568, 2.564, 23.744], [4.082, 7.813, 23.737], [9.327, 5.33, 21.989], [2.178, 8.049, 19.661], [4.075, 1.193, 22.264], [0.725, 5.315, 18.332], [0.687, 6.59, 20.136], [7.578, 6.638, 20.227], [8.596, 8.853, 15.184], [0.584, 7.81, 23.736], [7.501, 1.385, 20.109], [2.327, 5.324, 21.979], [9.326, 9.109, 23.369], [6.577, 3.985, 13.491], [7.861, 0.906, 14.908], [0.577, 10.251, 23.795], [8.037, 4.914, 17.471], [0.566, 0.138, 18.433], [2.088, 6.931, 17.999], [2.323, 0.076, 21.975], [0.574, 1.192, 22.268], [2.325, 3.856, 23.372], [4.431, 5.282, 16.034], [5.828, 7.855, 21.779], [7.827, 5.71, 11.967], [6.982, 9.514, 13.857], [1.14, 5.049, 16.33], [6.399, 2.301, 15.071], [9.677, 3.704, 17.552], [9.793, 0.048, 15.041], [2.74, 5.609, 14.498], [8.303, 5.871, 15.703], [6.781, 3.86, 16.319], [9.187, 0.951, 18.194], [5.251, 4.537, 18.896], [9.902, 7.143, 14.522], [6.074, 1.754, 17.815], [6.41, 5.454, 14.874], [3.138, 10.13, 15.175], [2.469, 1.114, 13.058], [0.573, 5.579, 13.025], [0.88, 3.03, 16.247], [0.018, 9.709, 11.577], [5.594, 9.731, 19.309]]}, "structure_after_r2SCAN": {"cell_angstrom": [10.5, 10.5, 29.0], "elements": "O O O O O O Si O O O O Si O Si O O O O O O Si Si O O O Si O O Si Si O O Si O O O Si Si O O O Si O Si O Si O O O O O Si Si Si O O Si Si O Si O Si O Si O O O Si O O O Si O O O Hf O O O Hf Hf Hf O O O Hf Hf O O O O O O O O O O O Hf O O Hf O Hf O Hf O O Hf Hf O O Hf O O Hf Hf Hf O O O O O Hf Hf Hf O O O O O O Hf O O O Hf Hf O O Hf Hf O O O Nd O In O In Nd O O O O Nd O In O O O In Nd O", "tags": "10001101011011010100010001101011110100110100101110011000110110110010001012112222121121221212222111111221211221212112211222212111121221121112221211111111111111111111", "positions_angstrom": [[6.512, 9.828, 16.054], [0.661, 9.747, 8.175], [6.392, 0.08, 5.91], [7.056, 6.276, 7.8], [6.7, 0.28, 10.516], [6.708, 4.573, 9.857], [3.548, 4.322, 8.421], [2.465, 3.592, 14.304], [1.014, 5.761, 5.552], [2.788, 8.063, 7.968], [5.459, 1.136, 13.656], [2.032, 4.522, 5.851], [4.485, 8.196, 16.504], [6.398, 9.309, 9.882], [0.21, 8.219, 6.057], [8.644, 1.899, 9.424], [8.786, 9.761, 6.899], [3.7, 5.494, 9.512], [6.623, 9.384, 8.324], [3.448, 2.837, 9.069], [7.683, 5.137, 8.73], [3.96, 0.516, 13.473], [4.848, 4.446, 7.452], [6.923, 8.059, 5.974], [3.56, 4.6, 5.199], [10.337, 6.25, 9.512], [5.264, 5.193, 11.735], [0.083, 6.417, 7.963], [2.235, 9.285, 8.703], [8.781, 2.547, 7.924], [4.882, 8.884, 10.19], [2.784, 4.835, 11.844], [3.642, 8.77, 11.198], [0.527, 2.091, 14.403], [0.452, 0.403, 5.796], [0.904, 3.185, 12.08], [10.4, 6.648, 6.353], [6.131, 1.59, 6.477], [0.74, 5.126, 10.224], [7.362, 8.129, 10.448], [1.228, 3.154, 5.402], [1.142, 4.768, 11.764], [7.602, 1.926, 7.036], [0.953, 1.858, 6.363], [10.054, 7.506, 10.537], [5.069, 4.354, 5.845], [8.771, 5.864, 9.693], [4.004, 9.704, 12.468], [8.771, 0.735, 11.868], [2.431, 1.623, 6.972], [10.278, 2.245, 7.417], [1.725, 2.532, 13.341], [7.82, 1.482, 10.791], [3.51, 1.493, 8.164], [5.62, 2.829, 5.525], [5.017, 1.381, 7.63], [6.019, 8.313, 16.022], [6.757, 4.424, 11.606], [8.871, 6.285, 5.867], [3.919, 5.696, 11.068], [2.179, 9.031, 10.463], [7.275, 6.494, 6.208], [3.626, 7.197, 11.685], [8.428, 7.182, 11.251], [2.263, 4.556, 7.463], [8.531, 4.134, 7.792], [7.154, 2.802, 11.404], [10.399, 9.663, 6.729], [6.222, 5.468, 5.453], [3.064, 0.186, 8.974], [8.78, 8.159, 12.514], [7.186, 9.444, 6.789], [6.618, 7.307, 17.23], [4.426, 10.746, 23.266], [0.68, 9.554, 19.24], [9.645, 8.186, 19.167], [9.662, 3.1, 21.265], [7.922, 8.306, 23.221], [7.928, 10.749, 23.269], [6.173, 4.347, 22.849], [6.239, 3.146, 19.006], [7.924, 1.689, 21.744], [1.944, 2.344, 17.345], [4.377, 2.385, 19.542], [4.423, 3.054, 23.216], [2.701, 9.139, 16.013], [4.428, 6.934, 21.743], [9.675, 0.57, 21.455], [0.782, 4.325, 19.324], [4.422, 5.497, 23.274], [9.761, 6.854, 17.667], [2.668, 3.093, 21.263], [0.928, 5.493, 23.278], [9.67, 8.347, 21.263], [6.177, 0.571, 21.451], [6.221, 7.821, 14.481], [0.535, 9.769, 13.303], [2.1, 7.858, 14.69], [2.553, 3.195, 19.124], [2.843, 10.063, 17.993], [0.974, 1.818, 19.653], [6.177, 9.599, 22.841], [6.171, 3.097, 21.26], [4.414, 6.163, 17.474], [7.923, 5.498, 23.278], [9.604, 3.043, 19.012], [0.85, 10.01, 16.262], [0.918, 3.051, 23.219], [9.672, 4.348, 22.853], [6.386, 8.452, 19.138], [6.176, 5.818, 21.459], [8.063, 4.3, 18.927], [7.925, 6.937, 21.748], [4.47, 7.518, 19.349], [8.334, 9.401, 18.412], [2.678, 9.596, 22.841], [0.929, 6.931, 21.746], [7.523, 0.53, 17.442], [2.964, 4.904, 18.136], [2.684, 8.343, 21.256], [7.917, 3.055, 23.221], [4.432, 8.304, 23.214], [9.676, 5.821, 21.466], [2.525, 8.505, 19.174], [4.424, 1.685, 21.741], [0.984, 5.782, 17.896], [1.0, 7.071, 19.642], [7.925, 7.163, 19.687], [8.884, 9.182, 15.046], [0.933, 8.302, 23.213], [7.866, 1.834, 19.543], [2.676, 5.815, 21.456], [9.676, 9.6, 22.846], [6.669, 4.078, 13.332], [8.068, 1.195, 15.16], [0.926, 10.742, 23.272], [8.136, 5.49, 17.198], [0.984, 0.586, 17.958], [2.368, 7.395, 17.515], [2.673, 0.567, 21.452], [0.924, 1.683, 21.746], [2.674, 4.347, 22.849], [4.723, 5.645, 15.584], [6.177, 8.346, 21.256], [7.785, 5.816, 11.946], [7.286, 9.874, 13.675], [1.314, 5.52, 15.875], [6.589, 2.616, 14.921], [9.919, 4.206, 17.208], [10.05, 0.335, 14.818], [2.957, 5.863, 14.162], [8.596, 6.25, 15.345], [7.125, 4.304, 16.006], [9.613, 1.405, 17.633], [5.681, 4.957, 18.355], [10.245, 7.483, 14.408], [6.348, 2.146, 17.248], [6.781, 5.778, 14.438], [3.475, 10.549, 14.927], [2.787, 1.452, 12.806], [0.64, 5.785, 12.878], [0.939, 3.487, 15.884], [-0.075, 9.732, 11.313], [6.023, 10.243, 18.653]]}, "notes_on_the_results": {"known_limit": "Where our DFT code holds a lanthanide's 4f shell in the core, it uses pslibrary's PAW files with an added f projector. That projector was set by agreement with VASP, so a repeat in VASP isn't wholly independent. "}, "run_times": ["melt and quench of 2 cells with the learned potential PET-MAD, 64 runs (164 atoms): 2,757 to 4,960 s each on 4 vCPUs (AMD EPYC, Intel Xeon).", "r²SCAN relaxation in our DFT code, 127 runs (164 atoms): 118 to 1,465 s each on 16 vCPUs (AMD EPYC, Intel Xeon).", "HSE06 single point in our DFT code, 4 runs (164 atoms): 840 to 1,235 s each on 16 vCPUs (Intel Xeon)."]}